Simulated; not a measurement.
{"material": "A free film of monoclinic (P2₁/c) HfO2 with (-111) faces, 5 layers of cations thick, at its crystal's own lattice, with 3 × (HCl taken up) on each face of the cell", "series": ["A free film of monoclinic (P2₁/c) HfO2 with (-111) faces, 5 layers of cations thick, at its crystal's own lattice, with both faces ended alike. What changes is the ending.", "A free film of monoclinic (P2₁/c) HfO2 with (-111) faces, 5 layers of cations thick, at its crystal's own lattice, with n × (HCl taken up) on each face of the cell. What changes is the number n.", "A free film of a compound in the phase monoclinic (P2₁/c) with (-111) faces, 5 layers of cations thick, at its crystal's own lattice, with 3 × (HCl taken up) on each face of the cell. What changes is the compound.", "A free film of HfO2 with faces that come from the fluorite cube's {111}, 5 layers of cations thick, at its crystal's own lattice, with 3 × (HCl taken up) on each face of the cell. What changes is the phase and its face."], "method": "Plane-wave PAW DFT in VASP 6.6.1, with static nuclei and a 600 eV cutoff, on a neutral periodic film of Hf20O40Cl6H6 with 14 Å of vacuum and a dipole correction. It was cut from the crystal's r²SCAN+rVV10 structure (indexed on a cell of 5.087, 5.183 and 5.249 Å at 90.0°, 99.3° and 90.0°), with a face of 6.693 × 7.262 Å at 63.7°. Energies are on a 1×2 k-mesh that is shifted off Γ. Levels are on a 2×2 one with Γ, which can miss a band's edge, and so are HSE06's energies, as differences from r²SCAN+rVV10's. One-shot HSE06 is HSE06's energy and levels on r²SCAN+rVV10's orbitals, without self-consistency. There is no vibrational energy, substrate or electrode. The learned potential PET-MAD, with an electrostatic term of ours, relaxed 1211 arrangements of a face on 3 cuts of the crystal, with the inside held, and then 73 whole films. With its steps, r²SCAN+rVV10 relaxed 5 structures, and this is the lowest that keeps the phase. The others ended +0.04, +0.08, +0.12 and +0.16 eV from it. No larger cell was searched, and no other phase unless the film fell into it. Every atom was free, with no symmetry. The other functionals' values are single points on that structure and on its crystal's. By our own marks, a film keeps its phase if at most a twentieth of its middle layers' bonds break, as few are new, and as vectors they lie within 0.42 Å of the crystal's on average. A bond that moves by over 1.2 Å counts as broken.", "known_errors": ["We have no measured energy for this sort of ending.", "The crystals' ionisation energies in HSE06, one-shot or self-consistent, against 9 from photoemission on oxides and GaN: 7% off on average (our mark is 10%), and 3 are too large in size; the changes between them are 71% off (mark 50%), and 24 of 27 go the right way. This missed our marks.", "A search with twice the effort, from another seed, found a lower form, by over 0.02 J/m², in 3 of 34 films with an ending or moved ions that keep their phase. The largest gain was 0.09 J/m², or 8% of their mean surface energy.", "The records give the forms so found, but a film with no such start may have missed as much.", "With hydrogen on the faces, the levels depend on which of several nearly tied arrangements is lowest. In 33 of our first 94 watered films with several forms, those within 0.1 eV of each other differed by over 0.5 eV in the vacuum's step, and by up to 1.9 eV, or 30% of an ionisation energy.", "In PBEsol, Quantum ESPRESSO's energies for each area differ from VASP's by 1.1% on average, in 82 of our bare films.", "On average over the 348 of our bare HfO2 films that had both, one-shot HSE06 differs from self-consistent HSE06 by 0.3% in the energy for each area, +0.05 eV (+0.6%) in the ionisation energy and +0.13 eV (+2.5%) in the gap.", "Another code, our DFT code, with its own PAW files, puts the polar, antipolar and tetragonal crystals' r²SCAN+rVV10 energies over the monoclinic's within 2.1 meV per cation of VASP's, and within 3.5%."], "thickness_at_the_crystal's_density_nm": 1.57, "r²SCAN+rVV10_phase": "Of the 50 bonds that its middle has as cut, it has broken 0, and it has made 0 new. As vectors they lie 0.04 Å from the crystal's. The coordination there is 6.7. So it keeps its phase.", "energies": {"about": "The film's energy over that of its crystal and the gases, for the area of its two faces, so it's their mean. The cell takes up 6 HCl, as free molecules at 0 K.", "surface_energy_J_per_m2": {"r²SCAN+rVV10": -0.186, "r²SCAN": -0.201, "PBEsol": -0.281, "LDA": -0.507, "one-shot HSE06": -0.176}, "the_compound's_usual_phase": "monoclinic (P2₁/c)", "the_film's_energy_over_that_phase's_crystal_and_the_gases_meV_per_cation": {"r²SCAN+rVV10": -50.6, "r²SCAN": -54.6, "PBEsol": -76.5, "LDA": -137.8, "one-shot HSE06": -47.8}, "coverage": "6.89 × (HCl taken up) per nm²", "energy_of_the_change_from_the_bare_film_eV": {"for": "each (HCl taken up)", "r²SCAN+rVV10": -1.532, "r²SCAN": -1.326, "PBEsol": -1.323, "LDA": -1.725, "one-shot HSE06": -1.183, "methods_agree_on_the_sign": "yes"}}, "r²SCAN+rVV10_stress": {"about": "The film's stress beyond its crystal's, as the mean of its two faces. It's positive where a face would shrink, and x is along the cell's first axis.", "surface_stress_N_per_m": {"xx": -2.82, "yy": -3.02, "xy": 0.38}}, "levels_eV": {"the_top's_vacuum_over_the_bottom's": {"r²SCAN+rVV10": 0.0, "r²SCAN": 0.0, "PBEsol": 0.0, "LDA": 0.0}, "about_the_edges": "Against the vacuum beside each face. The film's own edges are its last filled and first empty levels, wherever in the film they lie. The crystal's edges are those of the bulk, placed by the mean potential at the middle layers' cations, so they leave out surface states and confinement.", "the_film's_own_edges": {"r²SCAN+rVV10": {"top": {"ionisation_energy": 8.08, "electron_affinity": 4.13}, "bottom": {"ionisation_energy": 8.08, "electron_affinity": 4.13}, "gap": 3.95}, "one-shot HSE06": {"top": {"ionisation_energy": 8.74, "electron_affinity": 3.67}, "bottom": {"ionisation_energy": 8.74, "electron_affinity": 3.67}, "gap": 5.08}}, "the_crystal's_edges": {"r²SCAN+rVV10": {"top": {"ionisation_energy": 8.71, "electron_affinity": 4.15}, "bottom": {"ionisation_energy": 8.71, "electron_affinity": 4.15}, "gap": 4.56}, "one-shot HSE06": {"top": {"ionisation_energy": 9.44, "electron_affinity": 3.69}, "bottom": {"ionisation_energy": 9.44, "electron_affinity": 3.69}, "gap": 5.75}}, "change_in_the_crystal's_ionisation_energy_from_the_bare_film_as_the_faces'_mean": {"r²SCAN+rVV10": 1.43, "one-shot HSE06": 1.42, "methods_agree_on_the_sign": "yes"}}, "r²SCAN+rVV10_structure": {"about": "Coordinations are Hoppe's effective ones, with their weighted bond lengths. An anion's charge is Bader's, with its hydrogens'. A face's anions are those down to 1.2 Å under its outer layer of cations.", "space_group_within_0.05_A": "P-1", "its_cut_leaves_two_like_faces": true, "the_crystal": {"coordination": 6.8, "bond_A": 2.125, "bader_charge_e": 2.65, "anions": ["4 O on 3 cations at 2.08 Å, -1.30 e", "4 O on 4 cations at 2.19 Å, -1.35 e"]}, "layers_of_cations_from_the_top": {"coordination": [6.7, 6.7, 6.7, 6.7, 6.7], "bond_A": [2.166, 2.122, 2.124, 2.122, 2.166], "bader_charge_e": [2.63, 2.65, 2.66, 2.65, 2.63]}, "spacings_between_them_A": [3.141, 3.145, 3.146, 3.142], "their_changes_from_the_crystal's_percent": [0.2, 0.3, 0.3, 0.2], "each_face's_anions_and_any_foreign_ones_inside": {"top": ["2 Cl on 1 cation at 2.54 Å, -0.67 e", "1 Cl on 2 cations at 2.54 Å, -0.64 e", "4 O on 3 cations at 2.06 Å, -1.28 e", "2 O on 4 cations at 2.19 Å, -1.34 e", "1 OH on 3 cations at 2.23 Å, -0.70 e", "1 OH2 on 1 cation at 2.16 Å, -0.00 e"], "bottom": ["2 Cl on 1 cation at 2.54 Å, -0.67 e", "1 Cl on 2 cations at 2.54 Å, -0.64 e", "4 O on 3 cations at 2.06 Å, -1.28 e", "2 O on 4 cations at 2.19 Å, -1.34 e", "1 OH on 3 cations at 2.23 Å, -0.70 e", "1 OH2 on 1 cation at 2.16 Å, -0.00 e"]}, "cell_A": [[6.693, 0.0, 0.0], [3.221, 6.509, 0.0], [0.0, 0.0, 32.2]], "fractional_positions": {"Cl": "0.4349 0.1396 0.7833; 0.0535 0.6763 0.7770; 0.8150 0.2387 0.7503; 0.9120 0.6363 0.2497; 0.6734 0.1987 0.2230; 0.2922 0.7354 0.2167", "H": "0.4380 0.8715 0.7738; 0.3310 0.7133 0.7695; 0.7428 0.8559 0.7463; 0.9841 0.0192 0.2537; 0.3958 0.1619 0.2305; 0.2889 0.0036 0.2262", "O": "0.4488 0.7481 0.7585; 0.7092 0.8670 0.7162; 0.1608 0.3386 0.7123; 0.4008 0.5087 0.6995; 0.1276 0.8841 0.6914; 0.7997 0.5379 0.6735; 0.3747 0.0437 0.6676; 0.7228 0.1726 0.6596; 0.0946 0.5984 0.6352; 0.4581 0.7077 0.6242; 0.0190 0.2324 0.6181; 0.6989 0.8801 0.6027; 0.4224 0.2573 0.5927; 0.1032 0.9050 0.5773; 0.6651 0.4257 0.5710; 0.0243 0.5460 0.5589; 0.4021 0.9571 0.5382; 0.7599 0.0779 0.5272; 0.3203 0.6028 0.5204; 0.0020 0.2492 0.5059; 0.7251 0.6257 0.4941; 0.4068 0.2721 0.4796; 0.9671 0.7971 0.4728; 0.3250 0.9178 0.4618; 0.7027 0.3289 0.4411; 0.0619 0.4493 0.4290; 0.6239 0.9699 0.4227; 0.3047 0.6177 0.4073; 0.0281 0.9949 0.3974; 0.7080 0.6426 0.3819; 0.2689 0.1674 0.3758; 0.6324 0.2766 0.3648; 0.0042 0.7024 0.3404; 0.3522 0.8314 0.3324; 0.9273 0.3372 0.3265; 0.5993 0.9910 0.3086; 0.3262 0.3663 0.3005; 0.5661 0.5365 0.2877; 0.0177 0.0081 0.2838; 0.2781 0.1271 0.2415", "Hf": "0.4996 0.2048 0.7086; 0.0476 0.6388 0.6980; 0.4801 0.7423 0.6917; 0.0105 0.1896 0.6826; 0.8201 0.5707 0.6080; 0.3467 0.0146 0.5998; 0.7748 0.1210 0.5964; 0.3014 0.5682 0.5866; 0.1205 0.9389 0.5109; 0.6478 0.3850 0.5030; 0.0794 0.4899 0.4970; 0.6065 0.9360 0.4891; 0.4256 0.3068 0.4134; 0.9522 0.7540 0.4036; 0.3803 0.8604 0.4002; 0.9069 0.3043 0.3920; 0.7164 0.6855 0.3174; 0.2468 0.1328 0.3083; 0.6794 0.2363 0.3020; 0.2274 0.6703 0.2914"}}, "run_times": ["a crystal's r²SCAN+rVV10 relaxation in VASP, with steps from PET-MAD (12 atoms): 473 s on 16 vCPUs (AMD EPYC).", "a search of the faces with the learned potential PET-MAD, 7 runs (60 to 72 atoms): 224 to 582 s each on 16 vCPUs (AMD EPYC, Intel Xeon).", "a film's r²SCAN+rVV10 relaxation in VASP, with steps from PET-MAD, 6 runs (60 to 72 atoms): 786 to 1,898 s each on 16 vCPUs (AMD EPYC, Intel Xeon).", "relaxations with the learned potential PET-MAD, 3 runs (60 to 72 atoms): 32 to 51 s each on 8 vCPUs (Intel Xeon).", "a film's single points in VASP, in r²SCAN+rVV10, r²SCAN, PBEsol and the LDA, with Bader's charges by critic2, 2 runs (60 to 72 atoms): 738 to 1,117 s each on 16 vCPUs (AMD EPYC, Intel Xeon).", "a film's one-shot HSE06 single point in VASP, after one in r²SCAN+rVV10 (72 atoms): 688 s on 32 vCPUs (Intel Xeon).", "a crystal's single points in VASP, in r²SCAN+rVV10, r²SCAN, PBEsol and the LDA, with Bader's charges by critic2 (12 atoms): 213 s on 8 vCPUs (AMD EPYC).", "a crystal's one-shot HSE06 single point in VASP, after one in r²SCAN+rVV10, 2 runs (12 atoms): 135 to 283 s each on 8 vCPUs (AMD EPYC).", "a crystal's single points in VASP, in r²SCAN+rVV10, r²SCAN, PBEsol and the LDA, with Bader's charges by critic2 (12 atoms): 176 s on 16 vCPUs (AMD EPYC).", "a film's one-shot HSE06 single point in VASP, after one in r²SCAN+rVV10 (60 atoms): 966 s on 16 vCPUs (AMD EPYC).", "a molecule's r²SCAN+rVV10 relaxation in VASP, and its single points in the other functionals (2 atoms): 239 s on 16 vCPUs (AMD EPYC)."]}